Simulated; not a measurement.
{"formula": "Ac2CuO4", "space_group": "I4/mmm", "property": "effective masses", "method": {"name": "r²SCAN without spin–orbit coupling or phonons, as the bare bands' conductivity masses, averaged over each edge's carriers at 300 K", "program": "The DFT code and BoltzTraP2 26.3.1", "known_error": "We have no test on magnets, whose masses depend strongly on the functional."}, "notes": ["A carrier's mass is the harmonic mean over directions.", "The distance to the next band is the least at one k-point, among the states within 0.1 eV of the edge.", "The masses are averaged over magnetic domains.", "The moments are held in their order, which a real crystal may have lost at 300 K. Another order, even of nearly the same energy, can halve or double a heavy mass.", "Values are capped at 50 mₑ. A heavier mass is only rough, and the interpolation's noise can make it far too light.", "The remaining notes are on the crystal's structure and ground state.", "r²SCAN can choose the wrong magnetic order, or give one to a crystal that really has none."], "caution": "Some of these results are doubtful; see the notes after them.", "structure": {"cell": {"a": 3.84, "c": 13.84}, "sites": [["Cu", "2a", 0, 0, 0], ["Ac", "4e", 0, 0, 0.362], ["O", "4c", 0, 0.5, 0], ["O", "4e", 0, 0, 0.1819]], "relaxed_in": "r²SCAN", "starting_structure": "a calculated one from the Alexandria database"}, "values": {"electron_mass_mₑ": 1.5, "electron_masses_by_direction_mₑ": {"in the ab plane": 1.0, "along c": "over 50"}, "electron_density_of_states_mass_mₑ": 3.4, "effective_density_of_conduction_states_at_300_K_per_cm3": 1.6e+20, "distance_to_the_next_conduction_band_of_its_spin_eV": 3.75, "hole_mass_mₑ": 1.5, "hole_masses_by_direction_mₑ": {"in the ab plane": 1.2, "along c": 2.5}, "hole_density_of_states_mass_mₑ": 3.8, "effective_density_of_valence_states_at_300_K_per_cm3": 1.8e+20, "distance_to_the_next_valence_band_of_its_spin_eV": 0.21}, "ground_state": {"method": "r²SCAN", "program": "dft", "energy_above_hull_meV_per_atom": 0, "magnetic_order": "antiferromagnetic"}, "notes_on_the_results": {"notes": ["Electrons: 1.03 mₑ in the ab plane and 77 along c, with a harmonic mean of 1.54. Their density-of-states mass, with all bands and valleys, is 3.43 mₑ. At the edge's own wavevector, the next band of its spin lies 4.18 eV higher. Among the states within 0.1 eV of the edge, that vertical distance falls to about 3.75 eV.", "The gap of these bands, 0.83 eV, is well under HSE06's, 3.18, but HSE06 can overstate the gaps of such compounds, so either may be the nearer.", "The magnetic cell is twice as large as the crystal's primitive cell. That folds the bands, so the next band can be the same one, brought from another wavevector.", "The remaining notes are on the crystal's structure and ground state.", "Without a U, the gap in r²SCAN of a compound with moments on an open d shell can be several times too narrow."]}, "run_times": {"this_property": ["r²SCAN single point with band energies, 7 runs (14 atoms, 200 k-points, spin-polarised): from 35 s (bands at 24 k-points) to 1.9 min (bands at 320 k-points) on 16 vCPUs, summing to 6.6 min.", "BoltzTraP2, band interpolation and Boltzmann transport (14 atoms, 6 bands, 582 irreducible k-points): 17 s on 4 vCPUs (AMD EPYC).", "Together these used 1.8 vCPU-hours."]}}